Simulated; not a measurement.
{"guest": "Si", "face": "Ta(110)", "about": "Si in place of Ta, from the face inwards. That bears on whether it gathers at the face of a growing film of Ta, or is buried in it.", "method": "Plane-wave PAW DFT in VASP 6.6.1, with its usual datasets at 450 eV. rev-vdW-DF2 made the structures, from the proposals of the learned potential PET-MAD. RPBE, BEEF-vdW and r²SCAN+rVV10 are single points on those, with all lengths scaled to each one's own lattice. The face is an ideal one, in a small cell with no other defect, and energies are electronic unless they say otherwise. The slab is Ta48, 11.6 Å thick with its lowest 16 atoms held, in a cell of 0.62 nm² by 25.2 Å. Its k-mesh is 3×3 for structures and 4×4 shifted for energies, which are extrapolated from a Gaussian smearing of 0.2 eV, and have a dipole correction. The slab's runs have no spin, and each state was tested for a magnet from one start in rev-vdW-DF2. Against rev-vdW-DF2's, lengths are +1.2% in RPBE, +0.7% in BEEF-vdW, +0.1% in r²SCAN+rVV10. The guest is counted from solid Si, and the atom that it replaces from solid Ta.", "search": "One Ta atom was replaced in each of 3 of its planes. At each site, PET-MAD relaxed 32 starts up to 1.5 Å off the site, and DFT the lowest one or two that stayed within 2.4 Å of it and left the other atoms on theirs. Any structure in which whole planes of the film had slid was set aside, even if lower, since these values are for the unfaulted film. The guest may be lower between the atoms, on top of the face, or where a neighbour has filled the site, none of which is sought here, and nor is any barrier.", "known_errors": ["Our check against measurements, mostly quoted ones, had only lone atoms in pure metals, with no halogen and only two on a lattice site. It added the interstitials' zero-point energies. For the deepest H's energy against the enthalpy of solution in the bulk, in 14 cases (H), rev-vdW-DF2 was off by a mean 0.11 eV (24% of their mean size), and by 21% in the changes between them, which met our mark. The first figure is 42% in RPBE, 52% in BEEF-vdW and 23% in r²SCAN+rVV10. For the face's state against the deepest, beside the enthalpy of segregation, in 15 cases (C, S, Si and H), rev-vdW-DF2 was off by a mean 0.29 eV (23% of their mean size), and by 56% in the changes between them, which missed our mark. The first figure is 25% in RPBE, 25% in BEEF-vdW and 30% in r²SCAN+rVV10. Those on a lattice site were off by 0.70 eV (50%) and 0.75 eV (79%), against measurements that we had marked beforehand as weak.", "In random samples, the differences between a case's states and tops moved by a mean 0.01 eV (1% of their mean size) and at most 0.10 eV, in 174 cases, with two more k-points each way in rev-vdW-DF2. Lone atoms' formation energies then moved by a mean 0.01 eV (1% of their mean size) and at most 0.14 eV, in 171 cases. The Bader charges' grid wasn't tested.", "Our DFT code, a second code with its own datasets, differed on the energies between states and tops by a mean 0.02 eV (1% of their mean size) and at most 0.14 eV, in 122 cases, and in r²SCAN+rVV10 by a mean 0.02 eV (1% of their mean size) and at most 0.15 eV, in 122 cases. It didn't repeat the formation energies.", "On lattice sites, a larger slab moved those differences in rev-vdW-DF2 by a mean 0.11 eV (13% of their mean size) and at most 0.53 eV, in 18 cases, and the formation energies by a mean 0.09 eV (5% of their mean size) and at most 0.59 eV, in 20 cases.", "Between the atoms, a larger slab moved those differences in rev-vdW-DF2 by a mean 0.08 eV (4% of their mean size) and at most 0.37 eV, in 9 cases, and the formation energies by a mean 0.05 eV (4% of their mean size) and at most 0.20 eV, in 9 cases.", "With three times the starts, on the same potential, 1 of 119 states and 1 of 15 tops were new or over 0.05 eV lower."], "sites": [{"site_under_the_outermost_atoms_Å": 0.0, "the_guest_lies": "in the site", "formation_energy_eV": {"rev-vdW-DF2": -1.11, "RPBE": -1.11, "BEEF-vdW": -1.11, "r²SCAN+rVV10": -1.31, "range": "0.20 eV, 17% of their mean size", "signs": "agree"}, "energy_over_that_at_4.6_Å_eV": {"rev-vdW-DF2": -0.57, "RPBE": -0.63, "BEEF-vdW": -0.63, "r²SCAN+rVV10": -0.68, "range": "0.11 eV, 18% of their mean size", "signs": "agree"}, "in_rev-vdW-DF2": {"move_off_the_site_Å": 0.19, "height_over_the_clean_face's_outermost_atoms_Å": -0.19, "nearest_neighbours_Å": {"Ta": [2.7, 2.7, 2.92, 2.92, 2.92, 2.92, 3.08, 3.08, 3.28, 3.28]}, "bader_charge_e": -0.92, "largest_move_of_a_film_atom_Å": 0.06, "it_and_its_neighbours_Å": "Si 0.00 0.00 -0.19; Ta 1.37 -0.97 -2.29; Ta -1.38 0.97 -2.29; Ta 2.75 0.97 -0.01; Ta 0.00 2.91 -0.01; Ta 0.00 -2.91 -0.01; Ta -2.75 -0.97 -0.01; Ta 1.34 1.89 -2.21; Ta -1.34 -1.89 -2.21; Ta 2.67 -1.89 0.00; Ta -2.68 1.89 0.00"}}, {"site_under_the_outermost_atoms_Å": 2.2, "the_guest_lies": "in the site", "formation_energy_eV": {"rev-vdW-DF2": -0.23, "RPBE": -0.23, "BEEF-vdW": -0.21, "r²SCAN+rVV10": -0.37, "range": "0.16 eV, 62% of their mean size", "signs": "agree"}, "energy_over_that_at_4.6_Å_eV": {"rev-vdW-DF2": 0.31, "RPBE": 0.25, "BEEF-vdW": 0.26, "r²SCAN+rVV10": 0.27, "range": "0.06 eV, 22% of their mean size", "signs": "agree"}, "in_rev-vdW-DF2": {"move_off_the_site_Å": 0.25, "height_over_the_clean_face's_outermost_atoms_Å": -2.49, "nearest_neighbours_Å": {"Ta": [2.72, 2.72, 2.8, 2.8, 2.85, 2.85, 2.86, 2.86, 3.09, 3.1, 3.29, 3.29]}, "bader_charge_e": -0.89, "largest_move_of_a_film_atom_Å": 0.19, "it_and_its_neighbours_Å": "Si 0.00 0.00 -2.49; Ta -1.37 0.97 -4.64; Ta 1.37 -0.97 -4.64; Ta 1.27 -0.90 -0.16; Ta -1.27 0.90 -0.16; Ta -2.68 -0.95 -2.23; Ta 0.00 -2.84 -2.23; Ta 0.01 2.84 -2.23; Ta 2.68 0.95 -2.23; Ta -1.33 -1.88 -4.55; Ta 1.33 1.88 -4.56; Ta -2.68 1.90 -2.29; Ta 2.68 -1.89 -2.29"}}, {"site_under_the_outermost_atoms_Å": 4.6, "the_guest_lies": "in the site", "formation_energy_eV": {"rev-vdW-DF2": -0.54, "RPBE": -0.48, "BEEF-vdW": -0.48, "r²SCAN+rVV10": -0.63, "range": "0.15 eV, 28% of their mean size", "signs": "agree"}, "in_rev-vdW-DF2": {"move_off_the_site_Å": 0.02, "height_over_the_clean_face's_outermost_atoms_Å": -4.59, "nearest_neighbours_Å": {"Ta": [2.83, 2.83, 2.84, 2.84, 2.84, 2.84, 2.85, 2.85, 3.26, 3.26, 3.29, 3.29, 3.31, 3.31]}, "bader_charge_e": -0.92, "largest_move_of_a_film_atom_Å": 0.07, "it_and_its_neighbours_Å": "Si 0.00 0.00 -4.59; Ta 1.34 -0.95 -2.29; Ta -1.34 0.95 -2.29; Ta 0.01 -2.84 -4.61; Ta -2.68 -0.94 -4.61; Ta 2.68 0.94 -4.61; Ta -0.01 2.84 -4.61; Ta 1.34 -0.94 -6.93; Ta -1.34 0.95 -6.93; Ta -1.34 -1.90 -2.30; Ta 1.34 1.90 -2.30; Ta -2.69 1.90 -4.61; Ta 2.69 -1.90 -4.61; Ta -1.35 -1.90 -6.93; Ta 1.35 1.91 -6.93"}}], "run_times": ["rev-vdW-DF2 single points on a crystal at several volumes in VASP, 2 runs (1 to 2 atoms): 395 to 398 s each on 16 vCPUs (AMD EPYC).", "RPBE single points on a crystal at several volumes in VASP, 2 runs (1 to 2 atoms): 23 to 25 s each on 16 vCPUs (AMD EPYC).", "BEEF-vdW single points on a crystal at several volumes in VASP, 2 runs (1 to 2 atoms): 386 to 395 s each on 16 vCPUs (AMD EPYC).", "r²SCAN+rVV10 single points on a crystal at several volumes in VASP, 2 runs (1 to 2 atoms): 97 to 367 s each on 16 vCPUs (AMD EPYC).", "a search with the learned potential PET-MAD, 4 runs (48 atoms): 24 to 38 s each on 16 vCPUs (AMD EPYC, Intel Xeon).", "rev-vdW-DF2 relaxation of a slab in VASP, with the learned potential PET-MAD choosing the steps, 5 runs (48 atoms): 590 to 1,033 s each on 16 vCPUs (AMD EPYC).", "rev-vdW-DF2 single point on a slab in VASP, with Bader's charges by critic2, 4 runs (48 atoms): 451 to 635 s each on 16 vCPUs (AMD EPYC).", "RPBE, BEEF-vdW and r²SCAN+rVV10 single points on a slab in VASP, 4 runs (48 atoms): 1,529 to 2,688 s each on 16 vCPUs (AMD EPYC, Intel Xeon).", "rev-vdW-DF2 test for spin in VASP, 4 runs (48 atoms): 1,129 to 1,440 s each on 16 vCPUs (AMD EPYC, Intel Xeon)."]}